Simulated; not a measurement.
{"formula": "ZrIn2", "space_group": "I4_1/amd", "property": "shifts of the vibrations at Γ with pressure", "method": {"name": "harmonic modes at Γ, from force constants by perturbation theory in r²SCAN, in cells with 2% less and more volume, with the shape and atoms relaxed", "program": "The DFT code, with our own scripts for the modes and their slopes", "known_error": "In our only test on a metal, Sb, the slope was nearly twice the measured one, while in 14 insulators without moments, half of 62 measured slopes, all under 10 cm⁻¹ per GPa, were met within 0.4."}, "notes": ["A Grüneisen parameter is −d ln ν/d ln V, and a slope is that times the frequency over the bulk modulus, both at zero pressure and 0 K.", "In our tests, two codes' Grüneisen parameters differed by up to 0.15 for lines above 170 cm⁻¹, and mostly by up to 0.4 for those from 90 to 150, and none under 90 was compared. For a line near 90 cm⁻¹ that pressure softens fast, they were −5.9 and −4.4.", "In our tests on 20 non-magnetic metals in r²SCAN, 1.5 times the k-points along each axis changed the highest line's Grüneisen parameter by 3% or less in 18, and by 10 and 14% in the other two.", "The k-points can move a metal's low modes far: in our tests a denser mesh raised one by half in one metal, and made a large imaginary one real in another."], "caution": "Some of these results are doubtful; see the notes after them.", "structure": {"origin_choice": 2, "cell": {"a": 4.406, "c": 27.369}, "sites": [["Zr", "8e", 0, 0.25, 0.2979], ["In", "8e", 0, 0.25, 0.1246], ["In", "8e", 0, 0.25, 0.787]], "relaxed_in": "r²SCAN", "starting_structure": "a calculated one from the Materials Project"}, "values": {"highest_mode_slope_cm-1_per_GPa": 3.8, "highest_mode_gruneisen_parameter": 1.76, "least_gruneisen_parameter_of_modes_from_50_cm-1": 1.5, "modes": [{"frequency_cm-1": 56, "symmetry": "Eg", "allowed_in": "Raman", "gruneisen_parameter": 1.8, "slope_cm-1_per_GPa": 1.1, "kinetic_energy_and_motion": "In 85%"}, {"frequency_cm-1": 62, "symmetry": "Eu", "allowed_in": "infrared", "gruneisen_parameter": 2.0, "slope_cm-1_per_GPa": 1.4, "kinetic_energy_and_motion": "In 70%, Zr 30%"}, {"frequency_cm-1": 90, "symmetry": "B2u", "allowed_in": "neither Raman nor infrared", "gruneisen_parameter": 1.9, "slope_cm-1_per_GPa": 1.9, "kinetic_energy_and_motion": "In 91%"}, {"frequency_cm-1": 92, "symmetry": "B1g", "allowed_in": "Raman", "gruneisen_parameter": 2.2, "slope_cm-1_per_GPa": 2.3, "kinetic_energy_and_motion": "In 68%, Zr 32%"}, {"frequency_cm-1": 96, "symmetry": "Eu", "allowed_in": "infrared", "gruneisen_parameter": 1.6, "slope_cm-1_per_GPa": 1.7, "kinetic_energy_and_motion": "In 92%"}, {"frequency_cm-1": 104, "symmetry": "Eg", "allowed_in": "Raman", "gruneisen_parameter": 1.9, "slope_cm-1_per_GPa": 2.1, "kinetic_energy_and_motion": "In 78%, Zr 22%"}, {"frequency_cm-1": 112, "symmetry": "Eg", "allowed_in": "Raman", "gruneisen_parameter": 1.8, "slope_cm-1_per_GPa": 2.2, "kinetic_energy_and_motion": "In 76%, Zr 24%"}, {"frequency_cm-1": 113, "symmetry": "B2u", "allowed_in": "neither Raman nor infrared", "gruneisen_parameter": 1.8, "slope_cm-1_per_GPa": 2.2, "kinetic_energy_and_motion": "In 97%"}, {"frequency_cm-1": 114, "symmetry": "A1g", "allowed_in": "Raman", "gruneisen_parameter": 1.7, "slope_cm-1_per_GPa": 2.1, "kinetic_energy_and_motion": "In 100%"}, {"frequency_cm-1": 116, "symmetry": "A2u", "allowed_in": "infrared", "gruneisen_parameter": 1.9, "slope_cm-1_per_GPa": 2.4, "kinetic_energy_and_motion": "In 81%, Zr 19%"}, {"frequency_cm-1": 119, "symmetry": "B1g", "allowed_in": "Raman", "gruneisen_parameter": 1.6, "slope_cm-1_per_GPa": 2.2, "kinetic_energy_and_motion": "In 90%"}, {"frequency_cm-1": 126, "symmetry": "A1g", "allowed_in": "Raman", "gruneisen_parameter": 1.5, "slope_cm-1_per_GPa": 2.1, "kinetic_energy_and_motion": "In 87%"}, {"frequency_cm-1": 131, "symmetry": "Eu", "allowed_in": "infrared", "gruneisen_parameter": 1.7, "slope_cm-1_per_GPa": 2.5, "kinetic_energy_and_motion": "In 81%, Zr 19%"}, {"frequency_cm-1": 136, "symmetry": "Eg", "allowed_in": "Raman", "gruneisen_parameter": 1.6, "slope_cm-1_per_GPa": 2.4, "kinetic_energy_and_motion": "In 90%"}, {"frequency_cm-1": 154, "symmetry": "B2u", "allowed_in": "neither Raman nor infrared", "gruneisen_parameter": 1.6, "slope_cm-1_per_GPa": 2.8, "kinetic_energy_and_motion": "Zr 88%"}, {"frequency_cm-1": 166, "symmetry": "Eu", "allowed_in": "infrared", "gruneisen_parameter": 1.9, "slope_cm-1_per_GPa": 3.5, "kinetic_energy_and_motion": "Zr 54%, In 46%"}, {"frequency_cm-1": 170, "symmetry": "A2u", "allowed_in": "infrared", "gruneisen_parameter": 1.77, "slope_cm-1_per_GPa": 3.3, "kinetic_energy_and_motion": "Zr 52%, In 48%"}, {"frequency_cm-1": 174, "symmetry": "A1g", "allowed_in": "Raman", "gruneisen_parameter": 2.16, "slope_cm-1_per_GPa": 4.2, "kinetic_energy_and_motion": "Zr 87%"}, {"frequency_cm-1": 178, "symmetry": "Eg", "allowed_in": "Raman", "gruneisen_parameter": 2.09, "slope_cm-1_per_GPa": 4.1, "kinetic_energy_and_motion": "Zr 62%, In 38%"}, {"frequency_cm-1": 186, "symmetry": "B1g", "allowed_in": "Raman", "gruneisen_parameter": 2.16, "slope_cm-1_per_GPa": 4.5, "kinetic_energy_and_motion": "Zr 58%, In 42%"}, {"frequency_cm-1": 195, "symmetry": "Eg", "allowed_in": "Raman", "gruneisen_parameter": 1.8, "slope_cm-1_per_GPa": 3.9, "kinetic_energy_and_motion": "Zr 66%, In 34%"}, {"frequency_cm-1": 197, "symmetry": "Eu", "allowed_in": "infrared", "gruneisen_parameter": 1.76, "slope_cm-1_per_GPa": 3.8, "kinetic_energy_and_motion": "Zr 60%, In 40%"}], "bulk_modulus_GPa": 90, "percent_change_of_axes_for_1_percent_of_volume": {"a": 0.33, "c": 0.35}}, "ground_state": {"method": "r²SCAN", "program": "dft", "energy_above_hull_meV_per_atom": 0, "magnetic_order": "none"}, "notes_on_the_results": {"notes": ["If it's really a metal, free electrons largely hide the infrared lines.", "A separate calculation of its harmonic spectrum, by frozen waves, found no imaginary mode at its own wavevectors."]}, "run_times": {"this_property": ["r²SCAN relaxation in a fixed cell, 5 runs (12 atoms, 324 k-points): from 8 s (2 steps) to 22 s (3 steps) on 16 vCPUs, summing to 70 s.", "r²SCAN DFPT Γ-point phonons with their ground state, 3 runs (12 atoms, 324 k-points): 19 to 31 min each on 16 vCPUs, summing to 72 min.", "Together these used 20 vCPU-hours."]}}